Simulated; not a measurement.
{"material": "amorphous SiO₂/largely crystalline HfO₂ with an oxide layer of 50% Al and 50% Tm", "family": "dipole layers between amorphous silica and largely crystalline hafnia", "design": {"dopant": "Tm", "codopant": "Al", "share": 50}, "added_cations_1e14_per_cm2": {"Al": 3.63, "Tm": 3.63}, "method": "Learned potentials made this structure. NEP89 quenched the two films, and PET-MAD relaxed them, and then, with every mass set to 25 u, melted the middle of the stack at 5000 K, held it at 3200 K for 4.5 ps, cooled it to 1400 K in 9 ps and then to 100 K, and relaxed it. r²SCAN in our DFT code at 500 eV (PAW, Γ point, dipole correction) then relaxed it for up to 12 steps, towards 0.12 eV/Å. Atoms tagged 0 stayed where the potentials put them, and those tagged 2 moved as one body. The undoped stacks' and crystalline oxides' values were calculated beforehand in our DFT code, with the same PAW files. A threshold shift is the vacuum step of a blank, which is the same stack with a layer of HfO₂, less this stack's. The learned potential is poor for open 4f shells, so it melted Lu in place of Tm, and only the DFT relaxation tells the two apart. There Tm is trivalent, with its 4f electrons held in the core, so their levels are left out of the gap.", "check_against_measurements": "This method missed its check: for six elements, differences between mean shifts were 0.32 V off, where 0.25 was allowed and predicting no change gives 0.44. That supports a large change's direction, and not its size. The other quantities are unchecked. Measured with Al alone, in other stacks: +40 mV for each 10¹⁴/cm² (Suarez-Segovia et al., IEEE Electron Device Letters), and +0.12 V for 0.56 nm of its oxide (Zheng et al., IEEE Transactions on Electron Devices, 2022). No measured shift was compared for Tm.", "limits": "There is no silicon channel, gate metal or fixed charge, and the layer was put at the interface by hand. The potentials have no explicit long-range electrostatics. PET-MAD's energies favour large dipoles more than r²SCAN's do, so it probably exaggerates differences between layers. The slab's free faces can set its gap. The melt's height is fixed by an assumed volume for each oxide, which the added thickness mostly repeats.", "note": "This is one small glass. Its step scatters from glass to glass by 0.6 to 1.2 V, depending on the layer, so only the mean of many is a prediction. A state's shares are as our DFT code divides it among the atoms, and another division would give other shares.", "caution": "Some of these results are doubtful; see the notes after them.", "zero_of_the_shifts": "The blank only adds HfO₂ to HfO₂, which should shift nothing, yet its vacuum step lies 0.26 ± 0.05 V from that of the stack with no layer, for an unknown cause. So the zero of these shifts is unsure by about that much, and those from the blank were mostly more negative than the measured ones. This layer's mean shift is negative from the blank and positive from the stack with no layer, so the calculation doesn't show which way it moves a threshold.", "threshold_shift_of_all_cells_V": {"mean": -0.088, "standard_error": 0.086, "cells": 127, "mean_from_the_stack_with_no_layer": 0.173}, "r2SCAN": {"vacuum_step_hafnia_less_silica_eV": -1.339, "slab_gap_eV": 4.153, "highest_filled_state_shares": {"O": 0.95, "Si": 0.03, "Hf": 0.01, "Al": 0.01, "Tm": 0.01}, "lowest_empty_state_shares": {"O": 0.39, "Si": 0.0, "Hf": 0.61, "Al": 0.0, "Tm": 0.0}, "threshold_shift_V": -0.079, "largest_force_left_eV_per_angstrom": 0.094, "dopants": {"Al": {"effective_coordination_number": 4.13, "oxygen_bond_angstrom": 1.811, "share_of_its_oxygens_on_Si": 0.53, "share_of_its_oxygens_on_Hf": 0.47}, "Tm": {"effective_coordination_number": 5.59, "oxygen_bond_angstrom": 2.23, "share_of_its_oxygens_on_Si": 0.64, "share_of_its_oxygens_on_Hf": 0.45}}, "Si_O_Si_bridges": 39, "oxygens_on_one_Si": 18, "O_O_bonds": 0}, "structure_from_the_learned_potentials": {"cell_angstrom": [10.5, 10.5, 29.0], "elements": "O O O O O O Si O O O O O Si Si O O Si O O Si O O Si Si O O O Si O Si Si O O O O O Si O O O Si O O Si Si Si O Si Si Si Si Si O O Si Si O O O O O Si O O Si O O O O O O O Hf O Hf Hf O Hf Hf Hf O Hf O O O O O O O Hf Hf O Hf Hf O O O O Hf O O O Hf O O O O Hf O O O O O Hf O O O Hf Hf Hf O Hf O O O Hf Hf O O O O O O O O O O Hf Hf O O O Hf O O O O Al O Tm O Tm O Al O Tm Al Al O O O Tm O O", "tags": "11011101000011110100001111110101011001101010001011111001111110011000000121112121222212212121211121221121211211122111211112222122112212222121112211111111111111111111", "positions_angstrom": [[8.282, 3.214, 12.033], [1.689, 3.433, 14.045], [5.738, 10.232, 6.365], [2.915, 5.605, 14.122], [0.312, 8.982, 17.479], [2.624, 10.165, 10.335], [6.43, 6.566, 7.593], [1.754, 5.527, 11.958], [1.25, 0.537, 7.478], [0.655, 1.933, 5.358], [3.642, 8.702, 6.803], [6.142, 5.999, 9.115], [3.562, 0.042, 16.242], [4.736, 6.143, 9.845], [10.062, 1.31, 9.155], [3.808, 9.845, 12.483], [0.728, 7.141, 7.994], [4.293, 1.888, 10.591], [9.621, 7.134, 5.447], [8.644, 1.46, 8.332], [10.139, 5.967, 7.751], [3.02, 0.403, 5.685], [4.534, 3.481, 10.942], [7.258, 10.05, 12.415], [4.686, 7.101, 13.681], [7.18, 0.854, 11.41], [8.814, 9.926, 12.922], [1.474, 4.972, 13.623], [0.461, 9.756, 5.252], [0.235, 8.041, 16.131], [0.999, 1.764, 8.515], [4.068, 4.629, 9.851], [2.16, 6.698, 7.342], [1.013, 7.097, 9.609], [6.136, 3.43, 11.057], [4.944, 6.432, 6.879], [1.363, 0.512, 5.861], [7.795, 2.396, 9.365], [7.063, 1.698, 18.121], [7.773, 0.113, 8.106], [3.384, 0.918, 9.642], [8.379, 9.39, 5.936], [6.165, 10.359, 13.629], [7.14, 9.61, 6.993], [4.124, 10.233, 6.742], [3.674, 7.267, 7.514], [6.77, 8.666, 11.77], [10.28, 2.947, 6.342], [1.026, 6.914, 11.225], [10.275, 10.089, 13.652], [2.385, 9.526, 11.819], [7.387, 2.386, 10.936], [7.21, 5.791, 12.439], [0.056, 8.493, 7.399], [9.87, 8.713, 5.946], [4.552, 0.022, 13.744], [1.026, 10.022, 12.552], [2.277, 7.885, 11.754], [4.093, 1.528, 13.972], [10.104, 7.16, 11.833], [8.62, 4.649, 14.158], [9.252, 5.818, 6.395], [8.962, 2.128, 6.88], [4.865, 6.595, 11.37], [7.504, 4.301, 13.003], [9.746, 4.379, 5.751], [3.961, 7.389, 9.109], [6.796, 8.162, 7.656], [7.65, 5.815, 6.801], [4.055, 0.388, 8.236], [0.745, 3.134, 7.658], [2.216, 2.033, 9.457], [5.266, 6.652, 22.218], [1.226, 3.983, 17.128], [7.357, 8.256, 16.107], [5.372, 5.869, 17.872], [5.265, 2.768, 23.691], [7.179, 8.43, 19.744], [3.516, 4.064, 23.321], [5.228, 0.743, 18.367], [1.766, 2.769, 23.693], [7.017, 9.316, 23.318], [0.016, 0.286, 21.932], [7.016, 2.815, 21.736], [8.905, 9.323, 19.58], [5.268, 8.021, 23.689], [5.266, 10.461, 23.743], [8.789, 1.789, 20.198], [3.514, 2.814, 21.736], [3.722, 7.045, 15.529], [3.516, 9.315, 23.318], [7.211, 7.351, 18.049], [7.014, 4.065, 23.321], [8.597, 5.798, 18.177], [5.219, 7.019, 19.945], [9.025, 4.006, 18.957], [3.516, 0.287, 21.929], [3.492, 9.66, 17.665], [8.764, 6.651, 22.219], [0.019, 8.065, 21.732], [5.487, 9.582, 19.454], [0.055, 6.413, 18.324], [0.016, 9.312, 23.32], [3.425, 1.621, 18.37], [3.517, 5.537, 21.932], [8.654, 2.576, 16.027], [7.289, 5.136, 16.672], [1.766, 6.651, 22.216], [10.2, 1.463, 17.849], [1.53, 4.128, 19.769], [10.333, 0.883, 14.531], [8.766, 8.02, 23.69], [8.766, 10.462, 23.748], [7.217, 3.019, 19.659], [4.421, 5.2, 16.119], [1.701, 7.337, 15.995], [0.017, 2.812, 21.739], [10.474, 2.737, 19.534], [0.061, 8.126, 19.537], [3.279, 3.014, 19.711], [1.745, 9.294, 19.731], [5.267, 1.402, 22.218], [3.517, 8.064, 21.734], [1.766, 5.21, 23.744], [5.266, 5.211, 23.745], [1.898, 5.447, 18.245], [1.766, 1.401, 22.22], [8.767, 2.77, 23.694], [6.65, 4.827, 19.09], [2.152, 0.838, 16.162], [8.762, 5.211, 23.747], [7.014, 5.537, 21.931], [3.901, 4.572, 18.69], [7.02, 8.066, 21.733], [1.766, 8.019, 23.688], [7.018, 0.289, 21.931], [1.767, 10.46, 23.746], [3.514, 8.197, 19.485], [0.015, 4.065, 23.323], [5.312, 2.074, 20.03], [3.448, 6.927, 17.885], [8.694, 6.799, 20.075], [8.768, 1.402, 22.222], [0.014, 5.537, 21.933], [10.387, 8.724, 14.63], [9.242, 7.221, 16.24], [3.866, 9.544, 14.972], [7.697, 3.919, 15.482], [4.962, 0.855, 16.401], [0.568, 2.45, 15.683], [4.051, 4.164, 12.357], [1.543, 0.258, 18.217], [5.444, 7.629, 16.426], [6.217, 7.289, 12.727], [6.397, 3.69, 14.132], [9.14, 6.761, 13.629], [3.658, 6.067, 12.546], [8.487, 1.171, 17.087], [7.288, 7.733, 14.222], [1.936, 6.84, 20.039], [0.331, 5.781, 14.275], [4.146, 3.544, 14.438], [1.618, 1.585, 20.077], [7.88, 10.075, 16.609]]}, "structure_after_r2SCAN": {"cell_angstrom": [10.5, 10.5, 29.0], "elements": "O O O O O O Si O O O O O Si Si O O Si O O Si O O Si Si O O O Si O Si Si O O O O O Si O O O Si O O Si Si Si O Si Si Si Si Si O O Si Si O O O O O Si O O Si O O O O O O O Hf O Hf Hf O Hf Hf Hf O Hf O O O O O O O Hf Hf O Hf Hf O O O O Hf O O O Hf O O O O Hf O O O O O Hf O O O Hf Hf Hf O Hf O O O Hf Hf O O O O O O O O O O Hf Hf O O O Hf O O O O Al O Tm O Tm O Al O Tm Al Al O O O Tm O O", "tags": "11011101000011110100001111110101011001101010001011111001111110011000000121112121222212212121211121221121211211122111211112222122112212222121112211111111111111111111", "positions_angstrom": [[8.366, 3.313, 11.988], [1.886, 3.536, 14.039], [5.738, 10.232, 6.365], [3.077, 5.722, 14.145], [0.541, 9.16, 17.448], [2.678, 10.221, 10.338], [6.43, 6.566, 7.593], [1.892, 5.614, 11.987], [1.25, 0.537, 7.478], [0.655, 1.933, 5.358], [3.642, 8.702, 6.803], [6.142, 5.999, 9.115], [3.797, 0.285, 16.172], [4.756, 6.176, 9.864], [10.065, 1.299, 9.152], [3.962, 9.879, 12.445], [0.728, 7.141, 7.994], [4.315, 1.947, 10.585], [9.621, 7.134, 5.447], [8.644, 1.46, 8.332], [10.139, 5.967, 7.751], [3.02, 0.403, 5.685], [4.591, 3.525, 10.972], [7.436, 10.132, 12.393], [4.865, 7.217, 13.68], [7.331, 0.926, 11.386], [8.987, 10.037, 12.918], [1.646, 5.077, 13.639], [0.461, 9.756, 5.252], [0.443, 8.185, 16.13], [0.999, 1.764, 8.515], [4.079, 4.671, 9.9], [2.16, 6.698, 7.342], [1.044, 7.112, 9.607], [6.192, 3.463, 11.038], [4.944, 6.432, 6.879], [1.363, 0.512, 5.861], [7.828, 2.453, 9.332], [7.293, 1.885, 18.085], [7.773, 0.113, 8.106], [3.419, 0.969, 9.633], [8.379, 9.39, 5.936], [6.336, 10.443, 13.595], [7.14, 9.61, 6.993], [4.124, 10.233, 6.742], [3.674, 7.267, 7.514], [6.951, 8.747, 11.749], [10.28, 2.947, 6.342], [1.141, 6.973, 11.225], [10.436, 10.205, 13.666], [2.508, 9.599, 11.822], [7.466, 2.462, 10.912], [7.333, 5.879, 12.451], [0.056, 8.493, 7.399], [9.87, 8.713, 5.946], [4.722, 0.12, 13.658], [1.19, 10.138, 12.588], [2.369, 7.969, 11.731], [4.281, 1.634, 13.826], [10.235, 7.208, 11.87], [8.783, 4.715, 14.123], [9.252, 5.818, 6.395], [8.962, 2.128, 6.88], [4.97, 6.676, 11.361], [7.633, 4.388, 12.996], [9.746, 4.379, 5.751], [3.961, 7.389, 9.109], [6.796, 8.162, 7.656], [7.65, 5.815, 6.801], [4.055, 0.388, 8.236], [0.745, 3.134, 7.658], [2.232, 2.053, 9.432], [5.519, 6.861, 22.184], [1.463, 4.147, 17.111], [7.554, 8.412, 16.094], [5.608, 6.044, 17.868], [5.518, 2.977, 23.657], [7.429, 8.62, 19.7], [3.768, 4.273, 23.287], [5.457, 0.94, 18.306], [2.019, 2.978, 23.659], [7.27, 9.524, 23.284], [0.269, 0.495, 21.898], [7.268, 3.024, 21.702], [9.158, 9.502, 19.55], [5.521, 8.23, 23.655], [5.518, 10.67, 23.709], [9.036, 1.979, 20.168], [3.767, 3.023, 21.702], [3.926, 7.173, 15.536], [3.769, 9.524, 23.284], [7.436, 7.514, 18.026], [7.266, 4.274, 23.287], [8.834, 5.971, 18.147], [5.461, 7.205, 19.917], [9.267, 4.173, 18.902], [3.769, 0.496, 21.895], [3.777, 9.908, 17.604], [9.017, 6.86, 22.185], [0.272, 8.274, 21.698], [5.738, 9.772, 19.398], [0.3, 6.59, 18.308], [0.269, 9.521, 23.286], [3.664, 1.839, 18.331], [3.77, 5.746, 21.898], [8.869, 2.729, 16.016], [7.515, 5.291, 16.642], [2.018, 6.86, 22.182], [10.42, 1.633, 17.818], [1.766, 4.318, 19.739], [10.488, 0.987, 14.568], [9.019, 8.229, 23.656], [9.018, 10.67, 23.714], [7.464, 3.198, 19.624], [4.608, 5.346, 16.135], [1.897, 7.468, 15.986], [0.27, 3.021, 21.705], [10.714, 2.926, 19.503], [0.313, 8.306, 19.502], [3.52, 3.209, 19.683], [2.003, 9.477, 19.673], [5.52, 1.61, 22.184], [3.77, 8.273, 21.7], [2.018, 5.419, 23.71], [5.518, 5.42, 23.711], [2.134, 5.624, 18.216], [2.019, 1.61, 22.186], [9.02, 2.979, 23.659], [6.905, 5.009, 19.072], [2.383, 1.071, 16.114], [9.015, 5.42, 23.713], [7.267, 5.746, 21.897], [4.142, 4.781, 18.702], [7.272, 8.274, 21.699], [2.018, 8.228, 23.654], [7.271, 0.498, 21.896], [2.02, 10.669, 23.712], [3.765, 8.384, 19.453], [0.268, 4.274, 23.288], [5.558, 2.24, 19.994], [3.67, 7.13, 17.856], [8.94, 6.986, 20.041], [9.021, 1.611, 22.188], [0.266, 5.746, 21.899], [10.57, 8.836, 14.627], [9.448, 7.363, 16.246], [4.081, 9.727, 14.953], [7.862, 4.035, 15.475], [5.158, 1.17, 16.329], [0.701, 2.625, 15.656], [4.187, 4.236, 12.4], [1.793, 0.458, 18.171], [5.661, 7.77, 16.408], [6.39, 7.397, 12.726], [6.548, 3.793, 14.152], [9.311, 6.84, 13.68], [3.836, 6.146, 12.583], [8.71, 1.322, 17.078], [7.463, 7.856, 14.223], [2.183, 7.027, 20.017], [0.489, 5.82, 14.352], [4.278, 3.607, 14.493], [1.859, 1.771, 20.036], [8.06, 10.228, 16.64]]}, "notes_on_the_results": {"known_limit": "Where our DFT code holds a lanthanide's 4f shell in the core, it uses pslibrary's PAW files with an added f projector. That projector was set by agreement with VASP, so a repeat in VASP isn't wholly independent. "}, "run_times": ["melt and quench of 2 cells with the learned potential PET-MAD, 64 runs (164 atoms): 3,037 to 5,929 s each on 4 vCPUs (AMD EPYC, Intel Xeon).", "r²SCAN relaxation in our DFT code, 127 runs (164 atoms): 94 to 840 s each on 16 vCPUs (AMD EPYC, Intel Xeon).", "HSE06 single point in our DFT code, 4 runs (164 atoms): 530 to 1,198 s each on 16 vCPUs (AMD EPYC, Intel Xeon)."]}